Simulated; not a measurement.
{"formula": "La2Ir3AuSb4", "space_group": "P-4m2", "property": "Mössbauer parameters", "of": {"nucleus": "121Sb"}, "method": {"name": "r²SCAN", "program": "dft", "known_error": "In our tests its isomer shifts missed 16 measured ones by 0.5 mm/s on average, and its quadrupole couplings missed 83 measured ones of various elements, three of them Sb's, by 10% in the median."}, "notes": ["The parameters are for atoms at rest. Velocities are for the γ ray of 37.13 keV. The coupling is eQVzz, for the ground level's tabulated quadrupole moment Q of −543 mb (Stone, IAEA, INDC(NDS)-0833, 2021). A site's number counts its element's sites in the structure's order.", "The isomer shift is against InSb, from the density at the nucleus by a straight line that is fitted to the measured shifts of 16 sites. In our tests that line put InSb itself at +0.47 mm/s, and not at zero. How well it ranks similar crystals hasn't been tested.", "Spin–orbit coupling is left out, which can move the gradients at and beside Ir, Au and Sb. In our tests it moved some heavy elements' by next to nothing, and Bi's in Bi₂Se₃ by over half."], "values": {"sites": {"Sb1": {"isomer_shift_mm_per_s": 2.08, "quadrupole_coupling_mm_per_s": 3.94, "Vzz_1e21_V_per_m2": -8.98, "asymmetry": 0, "Vzz_axis": "along c"}, "Sb2": {"isomer_shift_mm_per_s": 1.95, "quadrupole_coupling_mm_per_s": 4.4, "Vzz_1e21_V_per_m2": -10.0, "asymmetry": 0, "Vzz_axis": "along c"}, "Sb3": {"isomer_shift_mm_per_s": 1.96, "quadrupole_coupling_mm_per_s": -3.3, "Vzz_1e21_V_per_m2": 7.53, "asymmetry": 0.27, "Vzz_axis": "at right angles to c"}}, "mean_isomer_shift_mm_per_s": 1.99}, "structure": {"cell": {"a": 4.659, "c": 10.386}, "sites": [["La", "2g", 0, 0.5, 0.2478], ["Ir", "1a", 0, 0, 0], ["Ir", "2g", 0, 0.5, 0.6153], ["Au", "1b", 0.5, 0.5, 0], ["Sb", "1c", 0.5, 0.5, 0.5], ["Sb", "1d", 0, 0, 0.5], ["Sb", "2g", 0, 0.5, 0.8643]], "relaxed_in": "r²SCAN", "starting_structure": "a calculated one from the Alexandria database"}, "ground_state": {"method": "r²SCAN", "program": "dft", "energy_above_hull_meV_per_atom": 60, "magnetic_order": "none"}, "notes_on_the_results": {"notes": ["By Löwdin's projections, Sb1's valence shell holds 1.53 s and 3.36 p electrons, of which the p orbital along the axis of Vzz holds 1.22 electrons, and the two across it 1.07 each on average; Sb2's valence shell holds 1.54 s and 3.36 p electrons, of which the p orbital along the axis of Vzz holds 1.23 electrons, and the two across it 1.06 each on average; Sb3's valence shell holds 1.57 s and 3.54 p electrons, of which the p orbital along the axis of Vzz holds 1.19 electrons, and the two across it 1.17 each on average. These counts move charge from anions to cations, so they compare only between sites with like neighbours, and to about 0.03 electron. In our tests an imbalance of under 0.2 electron followed the gradient poorly. In a few test crystals an s electron was worth about −19 mm/s of shift, and a p electron +1."]}, "run_times": {"this_property": ["r²SCAN single point with electric field gradients (10 atoms, 1,800 k-points): 25 s on 16 vCPUs (AMD EPYC).", "r²SCAN single point with electric field gradients (10 atoms, 784 k-points): 56 s on 4 vCPUs (AMD EPYC).", "r²SCAN single point (10 atoms, 384 k-points): 38 s on 4 vCPUs (AMD EPYC).", "Together these used 13 vCPU-minutes."]}}